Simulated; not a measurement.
{"formula": "C14H16N10O8S2", "space_group": "P-1", "property": "band gap", "method": {"name": "HSE06, without phonons or spin–orbit coupling, but for the values that name the coupling", "program": "dft", "known_error": ""}, "notes": ["Coordinates of k are in the reciprocal axes of the conventional cell."], "values": {"band_gap_eV": 3.12, "gap_type": "indirect", "valence_top_at": "zone-boundary point k = (0.5, 0, 0.5)", "conduction_bottom_at": "zone-boundary point k = (0, 0.5, 0)", "least_direct_gap_eV": 3.27, "least_direct_gap_at": "zone-boundary point k = (0, 0.5, 0)", "band_gap_with_spin_orbit_eV": 3.12}, "structure": {"cell": {"a": 6.478, "b": 8.41, "c": 10.313, "alpha": 68.14, "beta": 87.49, "gamma": 83.88}, "sites": [["C", "2i", 0.0045, 0.0261, 0.2189], ["C", "2i", 0.0242, 0.9064, 0.3587], ["C", "2i", 0.1512, 0.9364, 0.8866], ["C", "2i", 0.208, 0.4925, 0.8775], ["C", "2i", 0.214, 0.927, 0.405], ["C", "2i", 0.4124, 0.9618, 0.9889], ["C", "2i", 0.4531, 0.4963, 0.6577], ["H", "2i", 0.0846, 0.5342, 0.8], ["H", "2i", 0.1718, 0.5429, 0.9599], ["H", "2i", 0.2353, 0.3527, 0.9231], ["H", "2i", 0.2873, 0.8664, 0.5064], ["H", "2i", 0.3068, 0.5388, 0.601], ["H", "2i", 0.4291, 0.1109, 0.2947], ["H", "2i", 0.4172, 0.4491, 0.4087], ["H", "2i", 0.4802, 0.3566, 0.7032], ["O", "2i", 0.0536, 0.3151, 0.4437], ["O", "2i", 0.3005, 0.0432, 0.8711], ["O", "2i", 0.3036, 0.1731, 0.5869], ["O", "2i", 0.3839, 0.7713, 0.7227], ["N", "2i", 0.1197, 0.2013, 0.553], ["N", "2i", 0.1722, 0.1124, 0.1842], ["N", "2i", 0.168, 0.804, 0.0042], ["N", "2i", 0.2932, 0.0509, 0.298], ["N", "2i", 0.3402, 0.82, 0.0701], ["S", "2i", 0.4419, 0.5775, 0.7954]], "relaxed_in": "r²SCAN+rVV10", "starting_structure": "a measured one from the Crystallography Open Database"}, "ground_state": {"method": "r²SCAN+rVV10", "program": "dft", "energy_above_hull_meV_per_atom": 431, "band_gap_eV": 2.16, "magnetic_order": "none"}, "notes_on_the_results": {"notes": ["Spin–orbit coupling doesn't change the gap in r²SCAN on this structure, and so is taken not to change HSE06's."]}, "run_times": {"this_property": ["HSE06 single point with band energies (50 atoms, 24 k-points, bands at 4 k-points): 30 s on 32 vCPUs (AMD EPYC).", "r²SCAN single point, 2 runs (50 atoms): 8 s (24 k-points) and 21 s (90 k-points) on 16 vCPUs (AMD EPYC).", "r²SCAN single point with band energies, 2 runs (50 atoms, 24 k-points): 14 s (bands at 29 k-points) and 23 s (bands at 86 k-points) on 16 vCPUs (AMD EPYC).", "r²SCAN+SOC single point with band energies (50 atoms, 24 k-points, with a search for the band edges over many further k-points): 29 s on 16 vCPUs (AMD EPYC).", "Together these used 41 vCPU-minutes.", "Of these, the runs added for a study of the band edges with spin–orbit coupling (methods run: r²SCAN, r²SCAN+SOC) used 25 vCPU-minutes.", "A calculation may also rest on runs that weren't added for it."]}}